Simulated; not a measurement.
{"formula": "GeAs4Se7", "space_group": "P-3m1", "property": "orbital make-up of the electronic states", "method": {"name": "r²SCAN+rVV10, with Löwdin's projections of the states", "program": "our DFT code", "known_error": "In our tests on 61 crystals, our DFT code and VASP agreed within 0.05 eV on a centre and 1 point on a share nine times in ten, but another choice of orbitals often changes a share by 10 to 60% of itself, and typically moves a centre by 0.1 eV, or by 0.3 for an early metal's d and 0.7 for a metal's p."}, "notes": ["Our DFT code projects the states on free atoms' orbitals, made orthogonal by Löwdin's method, and our own script averages over energy, so counts and shares are approximate.", "A shell's centre is the mean energy of the middle 80% of its filled states, over all its element's atoms, and its marks are the means around their 10% and 90% points. Its count includes its share of the bonds, so a formally empty shell has one too.", "Energies are from the valence-band top, and states are counted down to −17 eV. A shell may have gaps between its marks, so its centre is a mean and needn't be a level. Weight in a distant band can pull a mark far out, and the centre too.", "The shares of the highest filled and the lowest empty state are means over any states that are degenerate with them. Those within 0.3 eV can differ, since a flatter band nearby can outweigh that state.", "The rest of the states lies in shells that aren't named, such as most elements' outer s, or in no orbital, as between the atoms.", "These states are calculated without spin–orbit coupling, which would split Se 4p."], "caution": "The crystal's structure or ground state is in some doubt; see the notes after the results.", "values": {"filled_shells": {"Ge 4s": {"electrons_per_atom": 1.8, "centre_eV": -6.91, "lower_mark_eV": -11.2, "upper_mark_eV": -0.5}, "Ge 4p": {"electrons_per_atom": 2.0, "centre_eV": null, "lower_mark_eV": null, "upper_mark_eV": -1.8}, "As 4s": {"electrons_per_atom": 1.9, "centre_eV": -10.5, "lower_mark_eV": -14.8, "upper_mark_eV": -2.1}, "As 4p": {"electrons_per_atom": 2.7, "centre_eV": null, "lower_mark_eV": null, "upper_mark_eV": -2.3}, "Se 4p": {"electrons_per_atom": 4.3, "centre_eV": -3.13, "lower_mark_eV": -7.0, "upper_mark_eV": -0.8}}, "shares_within_0.3_eV_of_the_valence_band_top_percent": {"Se 4p": 69, "Ge 4s": 12, "As 4s": 8, "As 4p": 6, "Ge 4p": 1, "the rest": 4}, "shares_within_0.3_eV_of_the_conduction_band_bottom_percent": {"As 4p": 59, "Se 4p": 21, "Ge 4p": 4, "As 4s": 1, "the rest": 13}, "shares_of_the_highest_filled_state_percent": {"Se 4p": 72, "As 4s": 11, "Ge 4s": 10, "As 4p": 3, "the rest": 4}, "shares_of_the_lowest_empty_state_percent": {"As 4p": 58, "Se 4p": 14, "As 4s": 3, "Ge 4p": 3, "the rest": 22}}, "structure": {"cell": {"a": 3.799, "c": 21.958}, "sites": [["Ge", "1a", 0, 0, 0], ["As", "2d", "1/3", "2/3", 0.1562], ["As", "2d", "1/3", "2/3", 0.4207], ["Se", "1b", 0, 0, 0.5], ["Se", "2c", 0, 0, 0.2211], ["Se", "2d", "1/3", "2/3", 0.6451], ["Se", "2d", "1/3", "2/3", 0.9245]], "relaxed_in": "r²SCAN+rVV10", "starting_structure": "a calculated one from the Alexandria database"}, "ground_state": {"method": "r²SCAN+rVV10", "program": "our DFT code", "energy_above_hull_meV_per_atom": 59, "magnetic_order": "none"}, "notes_on_the_results": {"notes": ["Part of Ge 4p lies far down, among the s bands, which pull its lower mark down to −13.6 eV, and can pull its centre too, which comes out at −4.71 eV, so neither is given as a value.", "Part of As 4p lies far down, among the s bands, which pull its lower mark down to −11.3 eV, and can pull its centre too, which comes out at −4.70 eV, so neither is given as a value.", "The remaining notes are on the crystal's structure and ground state.", "At its size, the gap in r²SCAN+rVV10 is typically 20 to 40% too narrow, by our tests, and can be under half the real one."]}, "run_times": {"this_property": ["Our DFT code, r²SCAN+rVV10 single point with density of states (12 atoms, 243 k-points, 867-point k-mesh for the density of states): 19 s on 16 vCPUs (AMD EPYC)."]}}